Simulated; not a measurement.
{"material": "amorphous Si₇₇Al₂₃ oxide", "nominal_atomic_percent": {"Al": 7.97, "O": 65.34, "Si": 26.69}, "how_its_cells_were_made": "The learned potential PET-MAD-S 1.6 cooled 6 melts of about 100 atoms (starting temperature 4100 to 4400 K) at 91 to 98 K/ps, with its pressure corrected to DFT's, to 45% of their starting temperature, and then to 300 K in a few ps. VASP, in r²SCAN+rVV10 without spin, then relaxed each glass's atoms and volume at 0 K. Springs kept the hot anions from pairing. So fast a quench leaves more disorder than a real glass has, and the composition may really crystallise or unmix.", "cell": "Number 2 of 6. One cell's values scatter about the glass's.", "atoms_in_the_cell": {"Al": 8, "O": 66, "Si": 27}, "structure": {"method": "A learned potential's quench, last relaxed in r²SCAN+rVV10 by our DFT code.", "cubic_cell_side_angstrom": 11.334, "positions_angstrom": {"Al": [[7.09, 10.21, 3.46], [1.21, 10.77, 9.46], [5.78, 10.86, 0.42], [9.24, 5.94, 3.02], [3.81, 2.68, 6.67], [4.33, 7.81, 11.11], [10.19, 8.05, 0.91], [3.02, 1.01, 4.66]], "O": [[7.9, 5.04, 5.4], [3.53, 4.86, 9.37], [5.64, 10.67, 8.49], [9.28, 4.15, 7.41], [1.23, 9.09, 9.03], [3.49, 2.74, 1.49], [9.61, 6.39, 1.34], [11.07, 1.88, 0.4], [4.19, 7.47, 9.43], [6.39, 5.71, 9.74], [1.72, 6.57, 9.5], [10.58, 8.8, 4.97], [8.76, 8.76, 0.31], [6.99, 2.75, 4.67], [10.21, 4.31, 0.01], [0.1, 2.79, 6.93], [2.5, 8.38, 11.31], [3.55, 2.42, 10.29], [9.23, 0.01, 0.88], [1.26, 7.38, 5.64], [3.07, 6.41, 7.24], [9.43, 1.11, 9.84], [10.7, 8.74, 2.36], [1.06, 0.63, 8.23], [5.19, 6.52, 0.56], [10.12, 6.52, 6.39], [5.4, 3.83, 0.12], [7.58, 5.03, 0.58], [7.08, 8.28, 9.25], [4.5, 9.58, 0.41], [1.01, 3.67, 1.71], [2.37, 3.03, 8.06], [8.88, 6.33, 10.07], [2.16, 10.51, 1.65], [5.21, 1.11, 0.52], [2.93, 3.9, 3.67], [11.3, 10.83, 10.67], [1.24, 3.67, 10.38], [2.67, 10.96, 10.43], [10.66, 6.32, 3.94], [5.98, 6.87, 5.57], [2.32, 1.71, 6.09], [4.14, 4.19, 5.98], [6.48, 0.69, 6.33], [3.92, 8.46, 5.87], [6.91, 10.17, 1.68], [1.97, 1.52, 3.18], [7.1, 1.49, 8.73], [3.32, 6.28, 4.59], [8.26, 10.48, 8.22], [8.77, 4.23, 3.08], [8.8, 10.17, 3.67], [0.07, 10.92, 3.45], [5.52, 5.01, 3.86], [7.13, 10.65, 10.68], [7.85, 6.36, 7.66], [7.71, 6.7, 3.45], [6.48, 9.0, 6.82], [6.39, 0.44, 3.67], [4.63, 1.77, 7.83], [4.54, 1.76, 5.02], [5.98, 9.14, 4.25], [9.56, 2.89, 5.17], [9.26, 1.4, 7.3], [11.32, 7.7, 11.04], [2.63, 10.74, 4.23]], "Si": [[6.88, 9.59, 8.27], [1.6, 11.11, 3.04], [11.03, 7.25, 5.2], [8.52, 0.73, 8.58], [6.15, 1.37, 4.9], [5.9, 0.82, 7.87], [3.18, 6.37, 8.83], [9.85, 2.77, 6.76], [8.14, 10.19, 0.53], [2.87, 9.99, 0.31], [8.32, 3.59, 4.45], [5.56, 8.46, 5.62], [10.27, 0.61, 11.12], [1.23, 7.95, 10.14], [7.54, 6.72, 9.21], [8.87, 5.57, 6.75], [4.0, 4.82, 4.52], [4.5, 2.5, 0.25], [2.65, 3.54, 9.6], [6.08, 5.28, 11.29], [9.06, 5.45, 0.1], [0.2, 3.41, 0.29], [2.3, 3.04, 2.47], [2.86, 7.2, 5.84], [6.68, 6.0, 4.44], [10.3, 9.66, 3.61], [1.34, 1.91, 7.39]]}}, "density": {"method": "The volume that VASP's r²SCAN+rVV10 gave after the learned potential's quench.", "known_error": "It was 4% from the measured density (root mean square) in 45 oxide glasses and dense films.", "g_per_cm3": 2.32}, "thermal_conductivity": {"method": "Calculated by the harmonic theory of Allen and Feldman, in r²SCAN+rVV10 without spin, by our plane-wave PAW DFT code. That relaxed the cell's atoms again at its volume, to 0.003 eV/Å, and found its force constants by perturbation theory, at 500 eV and Γ. They were interpolated to 4×4×4 wavevectors, with the long-ranged forces of the Born charges. A mode's diffusivity sums its couplings to the others by the heat flux, and we gave that sum's delta function a Gaussian's standard deviation of 1.5 meV, which is four spacings of the lower half of the modes. The modes have Bose–Einstein statistics, and the structure is frozen at every temperature. Anharmonicity, the long free paths of sound waves, any electrons' heat and a film's interfaces are left out.", "known_error": "It usually reads low, and it failed its check on films. For about 55 bulk oxide glasses at room temperature, it gave a median 0.8 of the measured value, and 0.65 to 1.1 for eight in ten. About a quarter of those were measured as diffusivities, which we multiplied by our own heat capacities. For 19 oxide and nitride films the median was 0.8 too, but that range was 0.5 to 1.6, and it predicted the changes between one laboratory's films no better than assuming none. In–Zn and In–Ga–Zn oxides read 0.45 to 0.75, and no oxide of Hf or Zr could be checked. Other temperatures are nearly unchecked, and the cold values can be much lower still, as Si₃N₄'s was at 100 K.", "at_300_k_w_per_m_k": 0.968, "along_x_y_and_z_at_300_k_w_per_m_k": [1.11, 1.03, 0.768], "by_temperature_w_per_m_k": {"100 K": 0.479, "150 K": 0.669, "200 K": 0.801, "250 K": 0.896, "300 K": 0.968, "400 K": 1.07, "500 K": 1.13, "600 K": 1.17}}, "dielectric_response": {"method": "Perturbation theory in r²SCAN+rVV10 by our DFT code, on a shifted 2×2×2 mesh, with the ions' part from the harmonic modes at Γ. One soft mode can dominate that part in a cell.", "known_error": "These weren't themselves checked against measurements. In 356 oxide cells both constants were a median 2% above those of a method in VASP, whose static constant erred by about 25% against measured oxides. That one was 1.6 to 1.8 times too high for five of nine films with much La or Zr, and only 0.4 to 0.6 of the four highest measured constants, those of Nb₂O₅, SrTa₂O₆, LaLuO₃ and a bismuth borate.", "electronic_dielectric_constant": 2.23, "static_dielectric_constant": 4.3, "mean_born_charges_e": {"Al": 2.63, "O": -1.63, "Si": 3.19}}, "run_times": ["r²SCAN+rVV10 relaxation, perturbation theory with a field and Allen–Feldman sums in our DFT code (101 atoms): 444 s on 16 vCPUs (AMD EPYC)."]}